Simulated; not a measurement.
{"formula": "LuNiO3", "space_group": "P2_1/c", "property": "thermal expansion", "method": {"name": "the quasi-harmonic approximation to first order (Grüneisen's relation), by finite displacements in r²SCAN+U", "program": "The DFT code for the forces and stresses, with our own scripts for the phonons and their sums", "known_error": "In our test of r²SCAN on 31 insulators without moments, mostly simple and all bonded in three dimensions, the mean coefficient near 300 K was typically 9% from the measured one, and nine in ten were within 20%, while the seven whose axes were compared, all uniaxial, were typically 1 × 10⁻⁶/K off along an axis and 4 at worst, which a crystal that expands more may exceed."}, "notes": ["The phonons are frozen waves at 4 special wavevectors, in supercells of up to 40 atoms, with the crystal pulled and pushed by up to 0.8%.", "The modes and the stiffness are kept as at 0 K, so above 300 K a real crystal's coefficient usually rises further than these do.", "The full quasi-harmonic approximation, which lets the crystal soften as it swells and here, as a simplification, takes each frequency as a straight line in the strain, tends to overshoot in insulators.", "The listed modes are at the volume of 0 K, and their Grüneisen parameters are for pressure from all sides. A single mode's is less sure than a group's, above all at a low frequency.", "Left out are defects, melting and other changes of phase, and any anharmonicity beyond the modes' shift with strain.", "The spins are held in their order of 0 K at every temperature, so the change of volume as that order is lost, as in Invar, is left out too, as is their heat capacity.", "Heat's excitation of an ion's low-lying d or f levels isn't calculated, so where such levels are unequally filled the axes can be far off.", "A mean coefficient is over the directions, and at one temperature unless a range is named. The bulk moduli are Reuss's bound. Those at 0 and 300 K are the static lattice's at those temperatures' volumes, so they have only the softening that comes from swelling. The modes are grouped by frequency, and their Grüneisen parameters are weighted by heat capacity. Those, the thermal pressures and any compliances are at the volume of 0 K with zero-point motion, and the mean coefficient is the thermal pressure over three times the modulus there.", "Wavevectors q are in the reciprocal axes of the conventional cell.", "The remaining notes are on the crystal's structure and ground state.", "The measured crystal that matches it was made under high pressure, and may be only metastable at normal pressure.", "In our tests on oxides of divalent Mn or Ni, the gap in r²SCAN with a U was mostly too narrow, by up to 1.8 eV.", "r²SCAN+U can choose the wrong magnetic order, or give one to a crystal that really has none."], "structure": {"cell": {"a": 5.107, "b": 5.483, "c": 8.932, "beta": 124.67}, "sites": [["Lu", "4e", 0.2272, 0.0776, 0.7494], ["Ni", "2a", 0, 0, 0], ["Ni", "2d", 0.5, 0, 0.5], ["O", "4e", 0.143, 0.187, 0.4458], ["O", "4e", 0.2604, 0.7028, 0.4422], ["O", "4e", 0.3696, 0.0373, 0.2567]], "relaxed_in": "r²SCAN+U (U = 2.4 eV on Ni)", "starting_structure": "a measured one from the Crystallography Open Database"}, "values": {"mean_linear_expansion_at_300_K_1e-6_per_K": 8.4, "expansion_by_axis_at_300_K_1e-6_per_K": {"a": 10.3, "b": 4.9, "c": 11.2}, "principal_expansions_at_300_K_1e-6_per_K": [4.9, 9.0, 11.3], "mean_linear_expansion_by_temperature_1e-6_per_K": {"100 K": 3.3, "200 K": 6.6, "300 K": 8.4, "400 K": 9.3, "500 K": 9.8, "700 K": 10.2, "1000 K": 10.5, "1300 K": 10.6}, "mean_linear_expansion_from_300_to_1000_K_1e-6_per_K": 10.0, "fully_quasi_harmonic_expansion_at_300_K_1e-6_per_K": 8.8, "mean_gruneisen_parameter_at_300_K": 1.57, "mean_frequency_by_third_of_the_modes_cm-1": {"lowest": 151, "middle": 350, "highest": 529}, "gruneisen_parameter_by_third_of_the_modes": {"lowest": 1.6, "middle": 1.4, "highest": 1.6}, "part_of_mean_expansion_by_third_of_the_modes_1e-6_per_K": {"lowest": 3.5, "middle": 2.6, "highest": 2.3}, "thermal_pressure_at_300_K_MPa_per_K": 4.9, "zero_point_swelling_percent_of_volume": 0.79, "volume_at_300_K_Å3_per_atom": 10.41, "density_at_300_K_g_per_cm3": 8.99, "static_bulk_modulus_GPa": 201, "bulk_modulus_at_0_K_GPa": 194, "bulk_modulus_at_300_K_GPa": 191, "heat_capacity_at_constant_pressure_at_300_K_J_per_K_mol_atoms": 19.7, "specific_heat_at_300_K_J_per_g_K": 0.35, "calculated_wavevectors": [{"at": "q = (0, 0, 1/2)", "percent_of_zone": 25.0, "modes_as_cm-1_and_gruneisen_parameter": [[62, 1.6], [62, 1.6], [74, 1.3], [74, 1.3], [100, 2.9], [100, 2.9], [110, 2.2], [110, 2.2], [129, 1.3], [129, 1.3], [145, 1.3], [145, 1.3], [174, 1.89], [174, 1.89], [192, 1.47], [192, 1.47], [222, 1.57], [222, 1.57], [263, 1.51], [263, 1.51], [269, 1.82], [269, 1.82], [277, 1.64], [277, 1.64], [296, 1.73], [296, 1.73], [310, 1.32], [310, 1.32], [340, 1.51], [340, 1.51], [351, 1.24], [351, 1.24], [378, 1.6], [378, 1.6], [412, 1.14], [412, 1.14], [424, 1.32], [424, 1.32], [441, 2.03], [441, 2.03], [460, 1.62], [460, 1.62], [479, 1.39], [479, 1.39], [501, 1.6], [501, 1.6], [516, 1.56], [516, 1.56], [519, 1.22], [519, 1.22], [541, 1.19], [541, 1.19], [546, 1.86], [546, 1.86], [550, 1.81], [550, 1.81], [570, 1.62], [570, 1.62], [595, 1.98], [595, 1.98]]}, {"at": "q = (0, 1/2, 1/2)", "percent_of_zone": 25.0, "modes_as_cm-1_and_gruneisen_parameter": [[78, 3.0], [78, 3.0], [81, 2.6], [81, 2.6], [99, 1.3], [99, 1.3], [105, 1.2], [105, 1.2], [133, 1.1], [133, 1.1], [134, 1.3], [134, 1.3], [212, 2.28], [212, 2.28], [213, 1.81], [213, 1.81], [230, 1.64], [230, 1.64], [243, 1.72], [243, 1.72], [244, 1.35], [244, 1.35], [260, 1.54], [260, 1.54], [265, 1.46], [265, 1.46], [313, 1.13], [313, 1.13], [340, 1.3], [340, 1.3], [373, 1.47], [373, 1.47], [388, 1.04], [388, 1.04], [414, 1.12], [414, 1.12], [445, 1.57], [445, 1.57], [457, 1.16], [457, 1.16], [486, 1.69], [486, 1.69], [491, 1.5], [491, 1.5], [495, 1.81], [495, 1.81], [516, 1.86], [516, 1.86], [519, 1.8], [519, 1.8], [533, 2.0], [533, 2.0], [541, 1.77], [541, 1.77], [558, 1.23], [558, 1.23], [560, 1.44], [560, 1.44], [595, 1.84], [595, 1.84]]}, {"at": "q = (1/2, 0, 0)", "percent_of_zone": 25.0, "modes_as_cm-1_and_gruneisen_parameter": [[87, 1.0], [90, 1.4], [93, 1.0], [93, 2.3], [102, 1.8], [104, 1.2], [106, 1.1], [110, 1.3], [114, 1.8], [116, 1.6], [123, 1.2], [127, 1.4], [216, 1.76], [217, 2.62], [219, 1.59], [223, 1.9], [225, 1.33], [227, 1.79], [228, 2.66], [235, 1.28], [236, 1.43], [252, 1.75], [257, 1.65], [263, 1.49], [265, 1.83], [281, 1.05], [307, 1.26], [316, 1.51], [334, 1.09], [352, 1.04], [359, 1.0], [373, 1.23], [380, 1.65], [391, 1.5], [413, 1.16], [416, 1.1], [435, 1.31], [446, 1.35], [448, 1.28], [462, 1.23], [474, 1.72], [486, 2.0], [487, 2.31], [492, 1.49], [493, 1.69], [496, 1.3], [500, 1.66], [507, 1.56], [511, 1.81], [522, 1.72], [527, 2.3], [535, 1.66], [545, 2.18], [551, 1.78], [563, 1.25], [564, 1.5], [578, 1.15], [587, 1.3], [593, 1.83], [594, 1.76]]}, {"at": "q = (1/2, 1/2, 0)", "percent_of_zone": 25.0, "modes_as_cm-1_and_gruneisen_parameter": [[81, 1.8], [81, 1.8], [86, 1.6], [86, 1.6], [95, 1.5], [95, 1.5], [101, 1.6], [101, 1.6], [134, 0.8], [134, 0.8], [140, 0.8], [140, 0.8], [209, 1.23], [209, 1.23], [211, 0.91], [211, 0.91], [231, 1.98], [231, 1.98], [239, 2.11], [239, 2.11], [248, 1.56], [248, 1.56], [257, 1.76], [257, 1.76], [285, 1.71], [285, 1.71], [289, 1.62], [289, 1.62], [341, 1.83], [341, 1.83], [371, 1.25], [371, 1.25], [393, 1.06], [393, 1.06], [408, 1.37], [408, 1.37], [427, 1.42], [427, 1.42], [453, 1.4], [453, 1.4], [462, 1.92], [462, 1.92], [476, 1.34], [476, 1.34], [485, 1.58], [485, 1.58], [502, 1.37], [502, 1.37], [513, 1.94], [513, 1.94], [538, 2.08], [538, 2.08], [554, 1.74], [554, 1.74], [564, 1.76], [564, 1.76], [580, 1.2], [580, 1.2], [594, 1.65], [594, 1.65]]}]}, "measured": ["Measured: volume 10.31 Å³/atom (diffraction)."], "ground_state": {"method": "r²SCAN+U", "program": "dft", "energy_above_hull_meV_per_atom": 0, "magnetic_order": "ferromagnetic"}, "notes_on_the_results": {"notes": ["As a check, a set that samples the zone more coarsely (one special wavevector, in a supercell of 40 atoms) gives a mean coefficient of 8.4 × 10⁻⁶/K and a mean Grüneisen parameter of 1.58, both at 300 K. In one direction the two sets' coefficients differ by up to 0.9 × 10⁻⁶/K. Both sets were chosen by the learned potential PET-OMat, which gives 9.7 × 10⁻⁶/K for the mean coefficient at 300 K, on a structure that the potential relaxed and DFT didn't.", "In the coarser set of wavevectors, the Grüneisen parameters of the groups of modes differ by up to 0.05, and their mean frequencies by up to 1%.", "No mode at these wavevectors has a negative Grüneisen parameter.", "In so low a symmetry the expansion's principal directions needn't be the cell's axes. That of the lowest coefficient lies at 90° to a, 0° to b and 90° to c, and that of the highest at 42° to a, 90° to b and 13° to c. At the rate that holds at 300 K, β changes by +0.09° for each 1000 K.", "In DFT the crystal has no imaginary mode at the wavevectors that were calculated for these numbers, near the volume that zero-point motion gives it. It is stable throughout the zone in the learned potential PET-OMat, on a structure that the potential relaxed and DFT didn't.", "A separate calculation of its harmonic spectrum, by frozen waves, found no imaginary mode at its own wavevectors."]}, "run_times": {"this_property": ["The learned potential PET-OMat, relaxation, and quasi-harmonic phonons in supercells (20-atom unit cell): 90 s on 16 vCPUs (Intel Xeon).", "r²SCAN+U single point, 656 runs (spin-polarised): from 16 s (20 atoms, 240 k-points) to 11 min (40 atoms, 150 k-points) on 16 vCPUs, summing to 35 h.", "Together these used 562 vCPU-hours."]}}